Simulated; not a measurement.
{"fragment": "SiH3SiH2SiH2", "formula": "Si3H7", "face": "IrSi(011)", "about": "Part of a network of reactions for the thermal atomic layer deposition of IrSi on itself. The slab was cut from the crystal at rev-vdW-DF2's lattice (a = 5.556, b = 3.295, c = 6.265 Å), and is 7.4 Å thick, with its lowest 50% of atoms held and Si outermost. In rev-vdW-DF2 it had the lowest surface energy, by only 1 to 3%, of 38 endings of 9 low-index faces that aren't polar, each in its smallest cell, at chemical potentials midway between those of the film's equilibria with its two neighbouring solids. In rev-vdW-DF2's tests of this slab with Cl, CO and an adatom, a finer k-mesh than the energies' moved an energy of adsorption by up to 0.03 eV (1.6%), and more held layers by 0.07 eV (4.1%), where the percentages are of those energies' mean size.", "method": "Plane-wave PAW DFT. rev-vdW-DF2 made the structures and vibrations, from starts that learned potentials proposed, and r²SCAN+rVV10, optB88-vdW and RPBE are single points on those structures. optB88-vdW is close kin to rev-vdW-DF2, so their agreement shows little, and RPBE has no dispersion, so it binds large fragments too weakly. A star marks what is adsorbed. Each fragment is alone in its cell on a clean face, where a film that grows is crowded and rough. Energies are electronic, with no zero-point energy unless they say so. The slab is Ir48Si48, with its lowest 48 atoms held, in a cell of 1.57 nm² by 25 Å, with a dipole correction. Its k-mesh is 2×2 shifted for structures and 2×2 shifted for energies, which are extrapolated from a Gaussian smearing of 0.2 eV. Each energy had a search for lower electronic states. rev-vdW-DF2's also tested for a magnet, and the other methods have spin only where it found one. Free molecules and solids were relaxed in rev-vdW-DF2 too, in cells and meshes of their own, and each method has one cutoff for them and the slab. Atoms count as bonded within 1.22 times the sum of their covalent radii plus 0.1 Å, and hollows of different stacking aren't told apart. Wavenumbers are with the slab held still, so by the reduced mass the stretch of a bond to one of its atoms is too low, by up to about half where that atom is much the lighter.", "search": "The learned potential PET-MAD relaxed 112 starts, which were made by docking it at random sites. It then tried 64 changes to the lowest. Another learned potential relaxed 144 more starts. DFT relaxed 4 of the proposed structures.", "known_errors": ["Against 9 binding energies of H, O and small molecules on Ru, Rh and Ir, derived from measurements, the mean absolute error was 0.33 eV (29% of the mean size) in rev-vdW-DF2, 0.49 (43%) in r²SCAN+rVV10, 0.33 (29%) in optB88-vdW and 0.29 (25%) in RPBE. In rev-vdW-DF2, all of them were too strong. RPBE's error is mostly that of NH₃ and two alkanes, which it binds too weakly or not at all. In rev-vdW-DF2, 7 differences between them of over 0.2 eV (0.61 on average) were 25% off, and 100% had the right sign. So rev-vdW-DF2 missed our pass mark (0.2 eV and 25%, with differences under 50% off and 85% right in sign). Trends between faces are barely tested. No measured case had a halogen, a precursor or a large ligand, or was on Mo or a compound.", "A random 75 early fragments were searched again, about three times as hard and from another seed. In rev-vdW-DF2 that found a state over 0.1 eV lower (3% of a mean formation energy) in 6 of them, by at most 0.8 eV. The larger ones among them had had about 50 to 65 starts on PET-MAD, where later ones have 112."], "first_starts_that_became_something_else_on_PET-MAD": {"SiH2SiH2SiH2* + H*": 13, "SiH3SiHSiH2* + H*": 7, "SiH3SiHSiH* + 2 H*": 6, "SiH3SiH2SiH* + H*": 5, "others": 8}, "formation_energy_eV": {"reaction": "3 SiH4(g) → SiH3SiH2SiH2* + 2.5 H2(g)", "rev-vdW-DF2": -2.2, "r²SCAN+rVV10": -2.51, "optB88-vdW": -2.0, "RPBE": -0.97, "range": "1.54 eV, 80% of their mean size (0.51 eV without RPBE)", "signs": "agree"}, "in_rev-vdW-DF2": {"bonded": "Si to 2 Ir; Si to 1 Ir and 1 Si; H to 1 Si", "bonds_to_the_slab_Å": {"Si1–Ir(s)": [2.33, 2.41], "Si4–Ir(s)": [2.43], "Si4–Si(s)": [2.5], "H6–Si(s)": [1.69]}, "own_bonds_Å": {"Si1–H2": 1.52, "Si1–H3": 1.5, "Si1–Si4": 2.73, "Si4–H5": 1.51, "Si4–H6": 1.68, "Si4–Si7": 2.36, "Si7–H8": 1.5, "Si7–H9": 1.5, "Si7–H10": 1.5}, "bader_charge_e": 0.69, "bader_charges_e": {"Si1": 1.99, "Si4": 1.22, "Si7": 2.02}, "work_function_eV": {"clean": 4.95, "with_it": 4.73}, "d_band_centre_of_the_bonded_atoms_when_clean_eV": -2.11, "largest_move_of_a_slab_atom_Å": 0.44, "wavenumbers_cm-1": "54 71 112 125 196 217 253 275 365 437 480 485 501 533 547 632 686 714 827 874 897 938 1223 1413 1989 2064 2076 2113 2123 2127", "structure_Å": "Si1 0.00 0.00 1.40; H2 -0.22 -1.07 2.45; H3 0.52 1.17 2.17; Si4 -2.64 -0.39 1.96; H5 -2.48 0.56 3.12; H6 -4.26 0.01 1.79; Si7 -2.88 -2.59 2.79; H8 -2.44 -2.60 4.23; H9 -2.05 -3.56 2.01; H10 -4.31 -3.00 2.72; Ir(s) 0.83 -0.61 -0.69; Ir(s) -1.78 0.40 -0.17; Si(s) -4.22 0.17 0.10"}, "doubts": ["Some of these results are doubtful; see the notes after them."], "notes_on_the_results": {"doubts": ["In DFT 1 of its 4 starts didn't stay whole, and the lowest of those became SiH2SiH2* + SiH3*, so this minimum may be a high and short-lived one, whose energy is no guide to how strongly the face binds it."]}, "run_times": ["a search for a fragment's poses with the learned potential PET-MAD (106 atoms): 821 s on 16 vCPUs (Intel Xeon).", "relaxations with a learned potential, and not DFT (106 atoms): 19 s on one shared H100.", "rev-vdW-DF2 relaxation of a slab, 5 runs (96 to 106 atoms): 55 to 291 s each on 16 vCPUs (AMD EPYC).", "rev-vdW-DF2 single point on a slab, with a search for lower electronic states, 3 runs (96 to 106 atoms): 29 to 743 s each on 16 vCPUs (AMD EPYC, Intel Xeon).", "r²SCAN+rVV10 single point on a slab, with a search for lower electronic states, 2 runs (96 to 106 atoms): 116 to 377 s each on 16 vCPUs (AMD EPYC, Intel Xeon).", "optB88-vdW single point on a slab, with a search for lower electronic states, 2 runs (96 to 106 atoms): 31 to 136 s each on 16 vCPUs (AMD EPYC, Intel Xeon).", "RPBE single point on a slab, with a search for lower electronic states, 2 runs (96 to 106 atoms): 21 to 29 s each on 16 vCPUs (AMD EPYC).", "rev-vdW-DF2 force constants of an adsorbate by finite differences in the DFT code, 2 runs (106 atoms): 1,516 to 1,663 s each on 16 vCPUs (Intel Xeon)."]}